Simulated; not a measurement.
{"formula": "Ba4SrIn5", "space_group": "P4/mmm", "property": "orbital make-up of the electronic states", "method": {"name": "r²SCAN, with Löwdin's projections of the states", "program": "our DFT code", "known_error": "In our tests on 61 crystals, our DFT code and VASP agreed within 0.05 eV on a centre and 1 point on a share nine times in ten, but another choice of orbitals often changes a share by 10 to 60% of itself, and typically moves a centre by 0.1 eV, or by 0.3 for an early metal's d and 0.7 for a metal's p."}, "notes": ["Our DFT code projects the states on free atoms' orbitals, made orthogonal by Löwdin's method, and our own script averages over energy, so counts and shares are approximate.", "A shell's centre is the mean energy of the middle 80% of its filled states, over all its element's atoms, and its marks are the means around their 10% and 90% points. Its count includes its share of the bonds, so a formally empty shell has one too.", "Energies are from the Fermi level, and states are counted down to −17 eV. A shell may have gaps between its marks, so its centre is a mean and needn't be a level. Weight in a distant band can pull a mark far out, and the centre too.", "Densities of states are of both spins, and are converged to about 5%, except beside narrow peaks and in dips. Those at the Fermi level are averaged over about 0.1 eV, so beside a steep edge they take in its tail.", "The rest of the states lies in shells that aren't named, such as most elements' outer s, or in no orbital, as between the atoms. Most metals' empty p shells aren't projected on, so their neighbours' counts and shares take in part of that weight.", "The empty d shells of Ba and Sr are projected on for the shares, and not for the counts.", "The d shells of Ba and Sr are wide enough to take in part of the neighbours' states, so their weight at the Fermi level can be too high.", "These states are calculated without spin–orbit coupling, which would split Ba 5p and In 5p."], "caution": "The crystal's structure or ground state is in some doubt; see the notes after the results.", "structure": {"cell": {"a": 4.234, "c": 21.3}, "sites": [["Ba", "2g", 0, 0, 0.1936], ["Ba", "2g", 0, 0, 0.3986], ["Sr", "1a", 0, 0, 0], ["In", "1d", 0.5, 0.5, 0.5], ["In", "2h", 0.5, 0.5, 0.0867], ["In", "2h", 0.5, 0.5, 0.2976]], "relaxed_in": "r²SCAN", "starting_structure": "a calculated one from the Alexandria database"}, "values": {"filled_shells": {"Ba 5p": {"electrons_per_atom": 6.0, "centre_eV": -14.18, "lower_mark_eV": -14.5, "upper_mark_eV": -14.0}, "In 5s": {"electrons_per_atom": 1.7, "centre_eV": -5.05, "lower_mark_eV": -6.0, "upper_mark_eV": -3.3}, "In 5p": {"electrons_per_atom": 2.6, "centre_eV": -1.14, "lower_mark_eV": -4.1, "upper_mark_eV": -0.5}}, "states_at_the_fermi_level_per_eV_per_atom": 0.11, "mean_states_per_eV_per_atom_in_ranges_from_the_fermi_level": {"−1.5 to 0 eV": 0.81, "−0.3 to 0 eV": 0.17, "0 to 0.3 eV": 0.5, "0 to 1.5 eV": 0.7}, "shares_at_the_fermi_level_percent": {"In 5p": 51, "Ba 5d": 31, "Sr 4d": 9, "In 5s": 3, "the rest": 5}, "states_at_the_fermi_level_per_eV_per_atom_of_its_element": {"Ba 5d": 0.085, "Sr 4d": 0.1, "In 5s": 0.007, "In 5p": 0.11}}, "ground_state": {"method": "r²SCAN", "program": "our DFT code", "energy_above_hull_meV_per_atom": 43, "magnetic_order": "antiferromagnetic"}, "notes_on_the_results": {"notes": ["Within 1.5 eV of the Fermi level the density of states, per eV and atom and averaged over about 0.1 eV, is highest (1.42) at the upper end of that range. Within 1.5 eV of the Fermi level it is lowest (0.083) at −0.05 eV.", "The remaining notes are on the crystal's structure and ground state.", "Only some starts reach its moments, and DFT often gives such a metal moments that the real one lacks, so this one's may not be real."]}, "run_times": {"this_property": ["Our DFT code, r²SCAN single point with density of states, 2 runs (20 atoms, 6×6×6 k-mesh, 11×11×11 k-mesh for the density of states, spin-polarised): 7.2 to 7.4 min each on 16 vCPUs (AMD EPYC).", "Of these, the runs added for the analysis of the shells (methods run: r²SCAN) used 1.9 vCPU-hours.", "Of these, the runs added for the analysis of the Fermi level (methods run: r²SCAN) used 2.0 vCPU-hours.", "A calculation may also rest on runs that weren't added for it."]}}